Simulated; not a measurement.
{"series": "Responses to fields and strains: GaN with n Zn on cation sites and n Hf on cation sites, in a cell of 48 formula units, as a film at +2% strain", "what_changes": "the number n", "about": "These values are gathered from the members' own records, and the series may have further members that aren't given here. A pair of members is compared in the methods that have both. The methods disagree on it if two put it in opposite orders, each by more than any stated margin, and it's otherwise too close to tell if one is within that margin. Signs are counted likewise. A percentage is null where the mean size is within the margin. Agreement between methods doesn't show that they're right.", "quantities": [{"quantity": "the wurtzite phase's static permittivity along c", "methods_and_checks": ["DFT, for one domain at 0 K, from structures that the learned potential PET-MAD proposed. Each functional has its own relaxations. Against measurements, the static permittivity of stress-free cells in r²SCAN+rVV10 had errors of +0 to +1% (2 values) in GaN."], "members": [{"member": "n = 0 (Ga48N48)", "r²SCAN+rVV10": 10.78, "r²SCAN": 10.85, "PBEsol": 11.48, "LDA": 10.97}, {"member": "n = 4 (Ga40Zn4Hf4N48)", "r²SCAN+rVV10": 13.32, "r²SCAN": 13.45, "PBEsol": 14.31, "LDA": 13.7}, {"member": "n = 8 (Ga32Zn8Hf8N48)", "r²SCAN+rVV10": 15.09, "r²SCAN": 15.02, "PBEsol": 16.33, "LDA": 15.96}], "agreement": {"margin": 0.05, "all methods": {"on_each_member's_sign": {"agree": 3, "disagree": 0}, "on_each_pair's_order": {"agree": 3, "disagree": 0}}, "r²SCAN against r²SCAN+rVV10": {"on_each_member's_sign": {"agree": 3, "disagree": 0}, "on_each_pair's_order": {"agree": 3, "disagree": 0}, "mean_difference": 0.0433, "mean_absolute_difference_as_percent_of_the_mean_size": 0.7, "mean_absolute_difference_in_changes_between_members_as_percent_of_their_mean_size": 4.6}, "PBEsol against r²SCAN+rVV10": {"on_each_member's_sign": {"agree": 3, "disagree": 0}, "on_each_pair's_order": {"agree": 3, "disagree": 0}, "mean_difference": 0.977, "mean_absolute_difference_as_percent_of_the_mean_size": 7.5, "mean_absolute_difference_in_changes_between_members_as_percent_of_their_mean_size": 12.5}, "LDA against r²SCAN+rVV10": {"on_each_member's_sign": {"agree": 3, "disagree": 0}, "on_each_pair's_order": {"agree": 3, "disagree": 0}, "mean_difference": 0.48, "mean_absolute_difference_as_percent_of_the_mean_size": 3.7, "mean_absolute_difference_in_changes_between_members_as_percent_of_their_mean_size": 15.8}}}, {"quantity": "the wurtzite phase's e33, in C/m²", "methods_and_checks": ["DFT, for one domain at 0 K, from structures that the learned potential PET-MAD proposed. Each functional has its own relaxations. This quantity wasn't checked against measurements in GaN."], "members": [{"member": "n = 0 (Ga48N48)", "r²SCAN+rVV10": 1.02, "r²SCAN": 0.96, "PBEsol": 0.97, "LDA": 1.03}, {"member": "n = 4 (Ga40Zn4Hf4N48)", "r²SCAN+rVV10": 1.52, "r²SCAN": 1.45, "PBEsol": 1.51, "LDA": 1.58}, {"member": "n = 8 (Ga32Zn8Hf8N48)", "r²SCAN+rVV10": 2.24, "r²SCAN": 2.1, "PBEsol": 2.27, "LDA": 2.41}], "agreement": {"margin": 0.015, "all methods": {"on_each_member's_sign": {"agree": 3, "disagree": 0}, "on_each_pair's_order": {"agree": 3, "disagree": 0}}, "r²SCAN against r²SCAN+rVV10": {"on_each_member's_sign": {"agree": 3, "disagree": 0}, "on_each_pair's_order": {"agree": 3, "disagree": 0}, "mean_difference": -0.09, "mean_absolute_difference_as_percent_of_the_mean_size": 5.6, "mean_absolute_difference_in_changes_between_members_as_percent_of_their_mean_size": 6.6}, "PBEsol against r²SCAN+rVV10": {"on_each_member's_sign": {"agree": 3, "disagree": 0}, "on_each_pair's_order": {"agree": 3, "disagree": 0}, "mean_difference": -0.01, "mean_absolute_difference_as_percent_of_the_mean_size": 1.9, "mean_absolute_difference_in_changes_between_members_as_percent_of_their_mean_size": 6.6}, "LDA against r²SCAN+rVV10": {"on_each_member's_sign": {"agree": 3, "disagree": 0}, "on_each_pair's_order": {"agree": 3, "disagree": 0}, "mean_difference": 0.08, "mean_absolute_difference_as_percent_of_the_mean_size": 5.0, "mean_absolute_difference_in_changes_between_members_as_percent_of_their_mean_size": 13.1}}}, {"quantity": "the wurtzite phase's d33 with its plane clamped, in pm/V", "methods_and_checks": ["DFT, for one domain at 0 K, from structures that the learned potential PET-MAD proposed. Each functional has its own relaxations. This quantity wasn't checked against measurements in GaN."], "members": [{"member": "n = 0 (Ga48N48)", "r²SCAN+rVV10": 2.81, "r²SCAN": 2.67, "PBEsol": 2.85, "LDA": 2.82}, {"member": "n = 4 (Ga40Zn4Hf4N48)", "r²SCAN+rVV10": 5.07, "r²SCAN": 4.87, "PBEsol": 5.36, "LDA": 5.23}, {"member": "n = 8 (Ga32Zn8Hf8N48)", "r²SCAN+rVV10": 9.63, "r²SCAN": 9.01, "PBEsol": 10.42, "LDA": 10.35}], "agreement": {"margin": 0.05, "all methods": {"on_each_member's_sign": {"agree": 3, "disagree": 0}, "on_each_pair's_order": {"agree": 3, "disagree": 0}}, "r²SCAN against r²SCAN+rVV10": {"on_each_member's_sign": {"agree": 3, "disagree": 0}, "on_each_pair's_order": {"agree": 3, "disagree": 0}, "mean_difference": -0.32, "mean_absolute_difference_as_percent_of_the_mean_size": 5.5, "mean_absolute_difference_in_changes_between_members_as_percent_of_their_mean_size": 7.0}, "PBEsol against r²SCAN+rVV10": {"on_each_member's_sign": {"agree": 3, "disagree": 0}, "on_each_pair's_order": {"agree": 3, "disagree": 0}, "mean_difference": 0.373, "mean_absolute_difference_as_percent_of_the_mean_size": 6.4, "mean_absolute_difference_in_changes_between_members_as_percent_of_their_mean_size": 11.0}, "LDA against r²SCAN+rVV10": {"on_each_member's_sign": {"agree": 3, "disagree": 0}, "on_each_pair's_order": {"agree": 3, "disagree": 0}, "mean_difference": 0.297, "mean_absolute_difference_as_percent_of_the_mean_size": 5.1, "mean_absolute_difference_in_changes_between_members_as_percent_of_their_mean_size": 10.4}}}, {"quantity": "the wurtzite phase's thickness coupling kt², in %", "methods_and_checks": ["DFT, for one domain at 0 K, from structures that the learned potential PET-MAD proposed. Each functional has its own relaxations. This quantity wasn't checked against measurements in GaN."], "members": [{"member": "n = 0 (Ga48N48)", "r²SCAN+rVV10": 2.9, "r²SCAN": 2.6, "PBEsol": 2.7, "LDA": 2.9}, {"member": "n = 4 (Ga40Zn4Hf4N48)", "r²SCAN+rVV10": 6.1, "r²SCAN": 5.6, "PBEsol": 6.0, "LDA": 6.4}, {"member": "n = 8 (Ga32Zn8Hf8N48)", "r²SCAN+rVV10": 13.9, "r²SCAN": 12.4, "PBEsol": 14.1, "LDA": 15.0}], "agreement": {"margin": 0.15, "all methods": {"on_each_member's_sign": {"agree": 3, "disagree": 0}, "on_each_pair's_order": {"agree": 3, "disagree": 0}}, "r²SCAN against r²SCAN+rVV10": {"on_each_member's_sign": {"agree": 3, "disagree": 0}, "on_each_pair's_order": {"agree": 3, "disagree": 0}, "mean_difference": -0.767, "mean_absolute_difference_as_percent_of_the_mean_size": 10.0, "mean_absolute_difference_in_changes_between_members_as_percent_of_their_mean_size": 10.9}, "PBEsol against r²SCAN+rVV10": {"on_each_member's_sign": {"agree": 3, "disagree": 0}, "on_each_pair's_order": {"agree": 3, "disagree": 0}, "mean_difference": -0.0333, "mean_absolute_difference_as_percent_of_the_mean_size": 2.2, "mean_absolute_difference_in_changes_between_members_as_percent_of_their_mean_size": 3.6}, "LDA against r²SCAN+rVV10": {"on_each_member's_sign": {"agree": 3, "disagree": 0}, "on_each_pair's_order": {"agree": 3, "disagree": 0}, "mean_difference": 0.467, "mean_absolute_difference_as_percent_of_the_mean_size": 6.1, "mean_absolute_difference_in_changes_between_members_as_percent_of_their_mean_size": 10.0}}}, {"quantity": "the wurtzite phase's C33, in GPa", "methods_and_checks": ["DFT, for one domain at 0 K, from structures that the learned potential PET-MAD proposed. Each functional has its own relaxations. Against measurements, the stiffness of stress-free cells in r²SCAN+rVV10 had errors of −2 to +5% (5 values) in GaN."], "members": [{"member": "n = 0 (Ga48N48)", "r²SCAN+rVV10": 362.0, "r²SCAN": 359.0, "PBEsol": 343.0, "LDA": 367.0}, {"member": "n = 4 (Ga40Zn4Hf4N48)", "r²SCAN+rVV10": 299.0, "r²SCAN": 297.0, "PBEsol": 282.0, "LDA": 302.0}, {"member": "n = 8 (Ga32Zn8Hf8N48)", "r²SCAN+rVV10": 233.0, "r²SCAN": 233.0, "PBEsol": 218.0, "LDA": 233.0}], "agreement": {"margin": 1.5, "all methods": {"on_each_member's_sign": {"agree": 3, "disagree": 0}, "on_each_pair's_order": {"agree": 3, "disagree": 0}}, "r²SCAN against r²SCAN+rVV10": {"on_each_member's_sign": {"agree": 3, "disagree": 0}, "on_each_pair's_order": {"agree": 3, "disagree": 0}, "mean_difference": -1.67, "mean_absolute_difference_as_percent_of_the_mean_size": 0.6, "mean_absolute_difference_in_changes_between_members_as_percent_of_their_mean_size": 2.3}, "PBEsol against r²SCAN+rVV10": {"on_each_member's_sign": {"agree": 3, "disagree": 0}, "on_each_pair's_order": {"agree": 3, "disagree": 0}, "mean_difference": -17.0, "mean_absolute_difference_as_percent_of_the_mean_size": 5.7, "mean_absolute_difference_in_changes_between_members_as_percent_of_their_mean_size": 3.1}, "LDA against r²SCAN+rVV10": {"on_each_member's_sign": {"agree": 3, "disagree": 0}, "on_each_pair's_order": {"agree": 3, "disagree": 0}, "mean_difference": 2.67, "mean_absolute_difference_as_percent_of_the_mean_size": 0.9, "mean_absolute_difference_in_changes_between_members_as_percent_of_their_mean_size": 3.9}}}]}